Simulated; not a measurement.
{"formula": "AgCuGa2Se4", "space_group": "I-4", "property": "surface energy and band edges", "of": {"face": "(1 0 2)", "terminations": ["Se, with AgCuGa2Se2 at 0.11 Å beneath it as cut", "Se, with AgCuGa2Se2 at 0.11 Å beneath it as cut"]}, "method": {"name": "r²SCAN on a slab, with HSE06 for the band edges that are marked so", "program": "dft", "known_error": "In our tests on ten faces, ionisation energies were on average 0.4 eV off in HSE06 and 0.8 in r²SCAN, and up to 1.1 and 1.7 too low (MgO), and seven faces' affinities 0.3 and 0.4 eV off on average, and up to 0.9 and 1.2; the surface energy is untested."}, "notes": ["The cut breaks 4.3 Ga–Se (2.42 to 2.44 Å), 2.2 Ag–Se (2.61 Å) and 2.2 Cu–Se (2.43 Å) bonds per nm², for the two new faces together.", "The slab's two sides end in the same planes, but their atoms may lie differently, so its energy and stress are their means, and any pair of numbers has one for each.", "The slab is bare and stoichiometric. A learned potential (PET-OMat) chose its cut and starting positions, from which r²SCAN relaxed it, with its middle held. A reconstruction may have been missed.", "The remaining notes are on the crystal's structure and ground state.", "r²SCAN puts Cu's and Ag's filled d levels too high, so such a compound's gap is typically 0.6 to 1.1 eV too narrow, and can close."], "structure": {"cell": {"a": 5.785, "c": 11.144}, "sites": [["Ag", "2a", 0, 0, 0], ["Cu", "2c", 0, 0.5, 0.25], ["Ga", "2b", 0, 0, 0.5], ["Ga", "2d", 0, 0.5, 0.75], ["Se", "8g", 0.2352, 0.2361, 0.3682]], "relaxed_in": "r²SCAN", "starting_structure": "a calculated one from the Materials Project", "slab": {"atoms": 72, "thickness_A": 18.1, "surface_cell": {"a": 5.78, "b": 16.06, "gamma": 90.0}}}, "values": {"mean_surface_energy_J_per_m2": 0.41, "ionisation_energy_eV": [5.25, 5.29], "electron_affinity_eV": [4.68, 4.72], "ionisation_energy_hse06_eV": [5.78, 5.81], "electron_affinity_hse06_eV": [4.47, 4.5], "mean_tensile_surface_stress_averaged_over_directions_N_per_m": 0.4, "outer_atoms_move_out_from_slab_middle_A": [{"Se": 0.29}, {"Se": 0.47}]}, "ground_state": {"method": "r²SCAN", "program": "dft", "energy_above_hull_meV_per_atom": 11, "magnetic_order": "none"}, "run_times": {"this_property": ["The learned potential PET-OMat, first guess at the structure, which DFT may not use (8 atoms): 9 s on 4 vCPUs (AMD EPYC).", "The learned potential PET-OMat, screening and relaxations of candidate slabs, 3 runs (at most 128 atoms): from 41 s (1 face) to 7.2 min (14 faces) on 16 vCPUs, summing to 9.3 min.", "r²SCAN single point, 19 runs: from 16 s (48 atoms, 3 k-points, cell with vacuum) to 12 min (144 atoms, 20 k-points, cell with vacuum) on 16 vCPUs (AMD EPYC), summing to 35 min.", "r²SCAN single point, 6 runs: from 30 s (8 atoms, 225 k-points) to 42 s (24 atoms, 9 k-points, cell with vacuum) on 4 vCPUs (AMD EPYC), summing to 3.6 min.", "r²SCAN relaxation in a fixed cell, 8 runs (cell with vacuum): from 30 s (24 atoms, 16 k-points, 5 steps) to 1.9 min (72 atoms, 8 k-points, 6 steps) on 16 vCPUs (AMD EPYC), summing to 7.5 min.", "r²SCAN single point with band energies, 4 runs (cell with vacuum): from 64 s (32 atoms, 25 k-points, bands at 29 k-points) to 3.2 min (72 atoms, 10 k-points, bands at 22 k-points) on 16 vCPUs (AMD EPYC), summing to 6.8 min.", "r²SCAN single point with band energies, 2 runs (8 atoms, bands at 1 k-point): 9 s (75 k-points) and 12 s (5×5×5 k-mesh) on 4 vCPUs (AMD EPYC).", "HSE06 single point with band energies (8 atoms, 75 k-points, bands at 1 k-point): 22 s on 16 vCPUs (AMD EPYC).", "HSE06 single point, 4 runs (cell with vacuum): from 6.2 min (24 atoms, 9 k-points) to 26 min (48 atoms, 3 k-points) on 16 vCPUs (AMD EPYC), summing to 48 min.", "Together these used 29 vCPU-hours.", "These runs were for 5 cuts of its faces together."]}}